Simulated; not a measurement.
{"formula": "HgGa4P4Se", "space_group": "R3m", "property": "point defect", "of": {"defect": "F on Se's site"}, "method": {"name": "HSE06 supercell at one k-point, with the atoms held where r²SCAN left them after a search in PBEsol, and corrected for its size", "program": "VASP 6.6.1, with our DFT code for the band gap and the permittivities, and pydefect 0.10.1 for the correction"}, "notes": ["Charges from +1 to −1 were calculated, in a supercell of 70 atoms whose images lie 10.3 Å apart. There, at one mean-value k-point, away from Γ, VASP relaxed eleven defect structures with PBEsol, and then, with r²SCAN, the best at each charge that the defect held. A relaxation stops, often at its first step in the second functional, once it is predicted to gain under 4 meV more in the first or 8 meV in the second, and that gain is counted. One that runs out of steps may have up to 50 meV left. The size correction (after Kumagai and Oba) uses a static permittivity of 12.9 to 14.5 by axis.", "Only the nearest neighbours are listed, so longer bonds may be left out.", "The remaining notes are on the crystal's structure and ground state.", "With spin–orbit coupling a gap in r²SCAN is usually too narrow, so it needn't be nearer the real one than the gap without."], "caution": "The crystal's structure or ground state is in some doubt; see the notes after the results.", "structure": {"cell": {"a": 3.904, "c": 49.27}, "sites": [["Hg", "3a", 0, 0, 0], ["Ga", "3a", 0, 0, 0.1919], ["Ga", "3a", 0, 0, 0.398], ["Ga", "3a", 0, 0, 0.5885], ["Ga", "3a", 0, 0, 0.795], ["P", "3a", 0, 0, 0.0494], ["P", "3a", 0, 0, 0.2399], ["P", "3a", 0, 0, 0.4461], ["P", "3a", 0, 0, 0.843], ["Se", "3a", 0, 0, 0.6374]], "relaxed_in": "r²SCAN", "starting_structure": "a calculated one, made by putting other elements into a structure from the Materials Project or the Crystallography Open Database and relaxing it with the learned potential PET-OMat"}, "values": {"host_band_gap_eV": 1.63, "stable_charges": [1, -1], "transition_levels": [{"charges": "+1/-1", "above_valence_band_eV": 0.75, "below_conduction_band_eV": 0.89}]}, "ground_state": {"method": "r²SCAN", "program": "our DFT code", "energy_above_hull_meV_per_atom": 29, "magnetic_order": "none"}, "notes_on_the_results": {"notes": ["VASP then ran HSE06 on three of the defect's structures and on the perfect cell, with the atoms held. Those are the states that were stable in r²SCAN or might become so, and the hybrid hasn't tested any other charge. The valence-band top is the perfect cell's highest level, moved by r²SCAN's step from its k-point to the true top, and the gap of 1.6 eV is HSE06's by our DFT code. These values leave out spin–orbit coupling, which narrows the ground state's gap by 0.11 eV.", "As the Fermi level rises through the gap, the defect's charge goes from +1 to −1. (+1/−1) lies 0.75 eV above the valence-band top and 0.89 eV below the conduction-band bottom. It takes more than one electron at once (negative U), and there the charge 0 lies 0.24 eV higher.", "Counting from the valence-band top, the study from r²SCAN's energies, in the same gap, has (+1/−1) at 0.62 eV.", "At a charge of +1, it has 1 Ga at 1.86 Å, where Se had 1 Ga at 2.41 Å and 3 Hg at 2.68 Å (of which 3 Hg are now 3.04 Å away), and lies 0.5 Å off the site. At a charge of −1, it has 1 Ga at 1.81 Å and 3 Hg at 2.79 Å, where Se had 1 Ga at 2.41 Å and 3 Hg at 2.68 Å, and lies 0.9 Å off the site.", "The remaining notes are on the crystal's structure and ground state.", "Without spin–orbit coupling, a narrow gap in r²SCAN of a compound of Sb, Te, Hg or Tl can be too wide as well as too narrow."], "on_the_method": {"known_error": "Twenty donors' levels were 0.13 eV from measured ones on average, but the eight deeper than 0.1 eV were 0.3 off and the worst 1.2."}}, "run_times": {"this_property": ["Our DFT code, r²SCAN single point (10 atoms, 49 k-points): 11 s on 4 vCPUs (AMD EPYC).", "Our DFT code, HSE06 single point with band energies (10 atoms, 100 k-points, bands at 2 k-points): 40 min on 16 vCPUs (AMD EPYC).", "Our DFT code, r²SCAN single point with band energies (10 atoms, 121 k-points, bands at 4 k-points): 13 s on 4 vCPUs (AMD EPYC).", "Our DFT code, r²SCAN DFPT Γ-point phonons, permittivity and Born charges with their ground state (10 atoms, 128 k-points, 1,024-point k-mesh for the density and further k-points of its own for the field's response): 2.3 min on 16 vCPUs (AMD EPYC).", "pydefect, finite-size charge corrections, 12 runs: 2 to 3 s each on 4 vCPUs, summing to 28 s.", "Its runs, timed or not, include those on the perfect crystal, and the semilocal search for the defect's structures."]}}